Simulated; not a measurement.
{"formula": "K2ZnGe2O6", "space_group": "C222_1", "property": "effective masses", "method": {"name": "r²SCAN without spin–orbit coupling or phonons, as the bare bands' conductivity masses, averaged over each edge's carriers at 300 K", "program": "The DFT code and BoltzTraP2 26.3.1", "known_error": "We have no test on bands as narrow as its holes', whose masses depend strongly on the functional, and whose real carriers often hop as small polarons, while in our tests the electrons' masses of 12 semiconductors were 8% off HSE06's."}, "notes": ["A carrier's mass is the harmonic mean over directions.", "The distance to the next band is the least at one k-point, among the states within 0.1 eV of the edge.", "The remaining notes are on the crystal's structure and ground state.", "The gap in r²SCAN is typically 20 to 30% too narrow, by our tests."], "structure": {"cell": {"a": 6.376, "b": 9.806, "c": 10.825}, "sites": [["K", "8c", 0.111, 0.1739, 0.0764], ["Zn", "4b", 0, 0.7989, 0.25], ["Ge", "8c", 0.1596, 0.4907, 0.8606], ["O", "4a", 0.5057, 0, 0], ["O", "4b", 0, 0.426, 0.25], ["O", "8c", 0.1199, 0.0918, 0.6178], ["O", "8c", 0.2121, 0.3232, 0.8224]], "relaxed_in": "r²SCAN", "starting_structure": "a calculated one from the Materials Project"}, "values": {"electron_mass_mₑ": 0.43, "electron_masses_by_direction_mₑ": {"along c": 0.41, "along b": 0.43, "along a": 0.45}, "electron_density_of_states_mass_mₑ": 0.42, "effective_density_of_conduction_states_at_300_K_per_cm3": 6.9e+18, "conduction_bottom_at": "Γ", "distance_to_the_next_conduction_band_eV": 1.36, "hole_mass_mₑ": 4.4, "hole_masses_by_direction_mₑ": {"along c": 2.2, "along a": 7.0, "along b": 11}, "hole_density_of_states_mass_mₑ": 4.1, "effective_density_of_valence_states_at_300_K_per_cm3": 2e+20, "valence_top_at": "Γ", "distance_to_the_next_valence_band_eV": 0.05}, "ground_state": {"method": "r²SCAN", "program": "dft", "energy_above_hull_meV_per_atom": 0, "magnetic_order": "none"}, "run_times": {"this_property": ["r²SCAN single point with band energies, 5 runs (22 atoms, 32 k-points): from 13 s (bands at 40 k-points) to 43 s (bands at 320 k-points) on 16 vCPUs (AMD EPYC), summing to 2.7 min.", "r²SCAN single point with band energies (22 atoms, 32 k-points, bands at 21 k-points): 26 s on 4 vCPUs (AMD EPYC).", "BoltzTraP2, band interpolation and Boltzmann transport (22 atoms, 7 bands, 343 irreducible k-points): 10 s on 4 vCPUs (AMD EPYC).", "Together these used 45 vCPU-minutes."]}}